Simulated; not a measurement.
{"title": "A matched pair for the selective deposition of Mo: Mo(CO)₆, with AcOH as the inhibitor, on W(110) and on Si₃N₄", "precursor": "Mo(CO)₆ [hexacarbonylmolybdenum]", "inhibitor": "AcOH [acetic acid]", "co-reactant": "H₂ [hydrogen]", "series": ["Selective deposition: each precursor, after AcOH [acetic acid], on two surfaces. The first is bare W(110), and the second is amorphous Si₃N₄ with 4.3 NH₂ and 4.3 NH per nm²", "Selective deposition: Mo(CO)₆ [hexacarbonylmolybdenum], after each inhibitor, on two surfaces. The first is bare W(110), and the second is amorphous Si₃N₄ with 4.3 NH₂ and 4.3 NH per nm²"], "method": "Plane-wave PAW DFT, on periodic slabs. Learned potentials quenched any glass and proposed the poses and paths, and r²SCAN+rVV10 refined the lowest, so it gives the structures, bond lengths and charges. The other functionals' energies are single points on those structures, with hybrids only where the slab has a gap. A lower pose or path may exist, and only a few sorts of first reaction were searched. On a layer those were up to three sorts at what is left of the surface, and one attack on the inhibitor.", "known_errors": "Such calculations failed our test of whether they predict a measured selectivity. A kinetic rule, which we fixed beforehand, turned their energies into a call of growth on one surface, on the other, or with no selectivity. It was right for 22 of 50 published cases (44%), where always saying “no selectivity” is right for 25. Of the 25 selective cases it got 6 and had 3 backwards, and it called 9 of the other 25 selective. Where all the functionals agreed it was right for 19 of 38. On 24 further cases it got 11, as does that same guess. This tests the slabs, the energies and that rule together, and says nothing of any one energy's accuracy. The simpler comparisons of rates that are given here weren't tested themselves, and neither they nor the methods' agreement should be read as a forecast of whether or where a film grows. Each surface is one small, ideal patch, which is taken to stay as it is. A rate is that of the most reactive site that was found, however scarce, so a face with few such sites can seem as reactive as one with many. Steps, grain boundaries, dirt, later reactions, the precursor's decomposition in the gas and the growth of nuclei are left out, so a ratio of first steps' rates isn't a film's selectivity. This method's transition states missed our check against measurements: r²SCAN+rVV10 put 18 of 19, mostly of small molecules on silicon and metals, lower against the gas than experiments do, and was off by 0.38 eV on average (76% of their mean size, or 3.7 decades in a rate at 250 °C), and rev-vdW-DF2 by 0.30 eV (59%). A second check judged r²SCAN+rVV10's mean errors by pass marks that we fixed beforehand. Its measurements are mostly of small molecules, and its desorptions mostly of weakly bound ones, near 200 K. The 55 free-energy barriers to desorption from metals were 22% off, mostly too high, which passes, but is no better than guessing one value for all (rev-vdW-DF2 was 30% off, mostly too low, and misses). Without Au and Ag r²SCAN+rVV10's error is 32%, which would miss. The 31 on bare oxides and graphite were 18% off, which passes (rev-vdW-DF2 was 29% off, and misses). The 20 prefactors of desorption were 1.5 decades off, mostly too high, which only just passes, but is no better than guessing one value for all. The 16 free-energy barriers to a first reaction on metals were 26% off, mostly too low, which misses (rev-vdW-DF2 was 26% off, mostly too low, and misses). The 14 free-energy barriers to a layer's decomposition on metals were 51% off, mostly too high, which misses, and is no better than guessing one value for all (rev-vdW-DF2 was 50% off, and misses). The worst was four times too high, in a perfect layer that left its fragments no free site, and 3 more layers gave no value. The 10 chances that a precursor reacts at a collision were 4.2 decades off, too high in 8, which misses, and is no better than guessing one value for all (rev-vdW-DF2 was 4.0 decades off, too high in 8, and misses). About half of those references are our estimates from the dose that saturates a face, whereas the calculation is for its best site. The 12 chances that H₂ or CH₄ reacts at a collision with a metal were 1.6 decades off, too high in 12, which passes (rev-vdW-DF2 was 1.0 decades off, too high in 10, and passes). The 43 full layers' densities were 27% off, which misses. On metals the outcome was right for 42 of 43 molecules that react on heating, and 18 of 27 that leave whole, which misses. Another 5 of its slowest cases hadn't ended. No rate was checked for a precursor of Mo, Ru or Hf, on a native oxide, or for any precursor on a layer. The Si₃N₄ slab isn't in its lowest form. The values here count from the slab as it was prepared, unless they say otherwise.", "definitions": "Energies are electronic ones, in eV, with no zero-point term. A binding energy, a top and a reaction energy count from the surface and the molecule apart, and are negative where they lie lower. A reaction's top is its highest saddle, or what stands in for one, and its products may lie higher still. Its barrier is that top above the whole molecule's bound state, as it's given. No barrier was searched between that state and the gas or a path's start, so the desorption barrier is taken as the binding's size. A reaction's values are those of the site where its path was followed, and its product may lie lower at another. A table of the fastest reaction's rates takes each method's own fastest at each temperature. But on a layer each reaction's way in from the gas was followed too, and gives the top where it's the harder step. A layer's loss counts from the intact layer, with any co-reactant apart. It's that of one of the better-held molecules, so a weaker one may go sooner, and the last ones later. A method that has no value for it is given r²SCAN+rVV10's in the fates. Those and the uptakes are a freshly dosed layer's, before any co-reactant. A star marks what is bound to the surface, and ·H a molecule or ligand that has taken up a hydrogen.", "rates": {"about": "Rates are by transition-state theory, from each named method's energies on r²SCAN+rVV10's structures, with a value for each temperature. The spread is the range of the methods' logarithms. rev-vdW-DF2 and optB88-vdW are close kin, so their agreement shows little. Gases are ideal, with their translation, rigid rotation, symmetry number and spin. Calculated vibrations are r²SCAN+rVV10's harmonic ones, of the whole molecule and of the surface's light atoms that it engages. A small imaginary one counts as real, and any under 50 cm⁻¹ is raised to that. Estimated vibrations come from a rule of ours, which turns a gas's rigid motions into soft vibrations and is fitted to calculated ones, so their prefactors are only typical ones. On 919 calculated states, most of them outside that fit, it misses the free energy's thermal part by 12% on average (about 13-fold in a rate at 280 °C), and by far more with bulky ligands, so it's shifted to match a like calculated state where there is one. For a bulky precursor that is bonded or reacting on an insulator's layer, that shift instead comes from fits of ours to how tightly its structure is held, made on about 4,000 calculated states. With each face left out in turn, they miss those states' thermal part by 5% on average (about threefold in a rate at 250 °C). They're less sure in the most crowded states, and at a top that is no saddle. On a conductor's layer the same fits are used, and are less sure, since they were made on insulators. They're corrected there by half of their mean miss on the clean face, for that precursor or else for others. Every site is taken to cover 0.2 nm², to match the calculated one, to ignore its neighbours and to trap each molecule that strikes it while it's empty. Desorption follows from that by detailed balance. “At once” marks a constant over kT/h, about 10¹³ s⁻¹, where this theory fails and no spread is given. A reaction's rate is how fast an unreacted site is converted for good, if that were its only reaction. A product can fall back until its by-product leaves, or until a further step uses it up, which is assumed to take a second. Only the time that a site spends unreacted is counted, so a rate can exceed that step's. A layer's group that leaves as a molecule counts as lost only once it's in the gas. An H atom that splits off an arriving molecule on a metal is assumed not to return. The rate includes the wait for a molecule, so it can't exceed the collisions, and methods that all reach that limit may still differ on the barrier. Tunnelling, other conformers and a weakly bound molecule's free gliding are left out, so the spread isn't the whole error. These are single steps on an ideal face, and not rates of growth.", "celsius": [150, 250, 350], "pressures_Pa": {"precursor": 10, "inhibitor": 100, "co-reactant": 100}}, "surfaces": {"W(110)": {"is": "bare W(110)", "work_function_eV": {"r²SCAN+rVV10": 4.99}}, "Si₃N₄": {"is": "amorphous Si₃N₄ with 4.3 NH₂ and 4.3 NH per nm²", "note": "This is one patch of 1.2 nm² of one glass, whose sites differ from each other and from other patches'. Its top has tetrahedra that share an edge, which may be unusually reactive.", "slab's_band_edges_from_the_vacuum_eV": {"r²SCAN+rVV10": {"highest_filled": -4.53, "lowest_empty": -0.76}, "HSE06-D3(BJ)": {"highest_filled": -5.15, "lowest_empty": -0.75}}}}, "precursor_on_the_clean_surfaces": {"W(110)": {"doubts": ["Some of these results are doubtful; see the notes after them."], "whole_molecule": {"held_by": "8 bonds between its C and the face's W, 4 bonds between its Mo and the face's W and 4 bonds between its O and the face's W", "shortest_distances_Å": {"its C to the face's W": 2.01, "its Mo to the face's W": 2.74, "its O to the face's W": 2.05}, "its_most_stretched_bond": "Mo–C, by 27%", "bader_charge_of_the_bound_molecule_e": -3.26, "binding_energy_eV": {"r²SCAN+rVV10": -5.52, "rev-vdW-DF2": -4.76, "optB88-vdW": -4.43, "spread": "1.09 eV (20%)"}, "vibrations": "calculated", "desorption": {"log10_prefactor_per_second_at_250_C": 19.9, "log10_rate_constant_per_second": {"r²SCAN+rVV10": [-46.4, -33.7, -25.1], "rev-vdW-DF2": [-37.3, -26.3, -18.9], "optB88-vdW": [-33.3, -23.1, -16.2], "spread": [13.1, 10.6, 8.9]}}}, "fastest_reaction_by_r²SCAN+rVV10_at_250_C": {"equation": "Mo(CO)₆ → Mo(CO)₅* + CO*", "doubts": ["Some of these results are doubtful; see the notes after them."], "sort": "scission of its Mo–CO bond", "lengths_at_its_top_Å": {"Mo–C, parting": 2.58}, "bader_charge_of_the_gas's_atoms_at_its_end_e": -3.26, "barrier_eV": "Its top lies below the bound state that is given.", "top_eV": {"r²SCAN+rVV10": -5.6, "rev-vdW-DF2": -4.84, "optB88-vdW": -4.5, "spread": "1.10 eV (20%)"}, "reaction_energy_eV": {"r²SCAN+rVV10": -6.22, "rev-vdW-DF2": -5.41, "optB88-vdW": -5.06, "spread": "1.16 eV (19%)"}, "vibrations": "calculated and estimated", "notes_on_the_results": {"doubts": ["A constrained structure stands in for its transition state, so its rate is rough.", "Its reaction energy is that of a lower form of the product, to which no way was calculated."]}}, "log10_rate_of_the_fastest_reaction_per_site_per_second": {"r²SCAN+rVV10": [4.2, 4.2, 4.1], "rev-vdW-DF2": [4.2, 4.1, 4.1], "optB88-vdW": [4.2, 4.1, 4.1], "spread": [0.0, 0.1, 0.0]}, "notes_on_the_results": {"doubts": ["The bound molecule has a bond far longer than in the gas (Mo–C, by 27%), so it's only loosely called whole."]}}, "Si₃N₄": {"cell": "1.16 nm², 105 atoms before the gas, 1×1 k-points and 540 eV", "whole_molecule": {"held_by": "1 hydrogen bond between its O and the face's H", "shortest_distances_Å": {"its O to the face's H": 2.25}, "bader_charge_of_the_bound_molecule_e": -0.04, "binding_energy_eV": {"r²SCAN+rVV10": -0.55, "rev-vdW-DF2": -0.41, "optB88-vdW": -0.62, "HSE06-D3(BJ)": -0.67, "ωB97M-V": -0.6, "spread": "0.26 eV (47%)"}, "vibrations": "calculated", "desorption": {"log10_prefactor_per_second_at_250_C": 16.8, "log10_rate_constant_per_second": {"r²SCAN+rVV10": [11.6, 12.6, "at once"], "rev-vdW-DF2": ["at once", "at once", "at once"], "optB88-vdW": [10.7, 11.9, 12.7], "HSE06-D3(BJ)": [10.1, 11.4, 12.3], "ωB97M-V": [10.9, 12.1, 12.8]}}}, "fastest_reaction_by_r²SCAN+rVV10_at_250_C": {"equation": "Mo(CO)₆ → Mo(CO)₅* + CO", "sort": "loss of its CO to the gas", "lengths_at_its_top_Å": {"Mo–C, parting": 2.66, "Mo–N, forming": 2.89}, "barrier_eV": {"r²SCAN+rVV10": 1.09, "rev-vdW-DF2": 1.07, "optB88-vdW": 1.05, "HSE06-D3(BJ)": 1.16, "ωB97M-V": 1.17, "spread": "0.12 eV (11%)"}, "top_eV": {"r²SCAN+rVV10": 0.54, "rev-vdW-DF2": 0.66, "optB88-vdW": 0.43, "HSE06-D3(BJ)": 0.49, "ωB97M-V": 0.57, "spread": "0.23 eV (43%)"}, "reaction_energy_with_the_by_product_in_the_gas_eV": {"r²SCAN+rVV10": -0.04, "rev-vdW-DF2": 0.04, "optB88-vdW": -0.15, "HSE06-D3(BJ)": -0.2, "ωB97M-V": -0.19, "spread": "0.24 eV"}, "desorption_barrier_of_the_by_product_eV": {"r²SCAN+rVV10": 0.32, "rev-vdW-DF2": 0.29, "optB88-vdW": 0.37, "HSE06-D3(BJ)": 0.35, "ωB97M-V": 0.32, "spread": "0.08 eV (25%)"}, "vibrations": "calculated", "log10_prefactor_per_second_at_250_C": 12.6}, "log10_rate_of_the_fastest_reaction_per_site_per_second": {"r²SCAN+rVV10": [-7.6, -6.2, -5.2], "rev-vdW-DF2": [-9.0, -7.4, -6.2], "optB88-vdW": [-6.2, -5.1, -4.3], "HSE06-D3(BJ)": [-6.9, -5.7, -4.8], "ωB97M-V": [-7.9, -6.4, -5.4], "spread": [2.8, 2.3, 1.9]}, "other_reactions": [{"equation": "Mo(CO)₆ → MoC₆O₆(NH₂)*, with what it took from the face in brackets", "doubts": ["Some of these results are doubtful; see the notes after them."], "r²SCAN+rVV10": {"reaction_energy_eV": -0.6}, "notes_on_the_results": {"doubts": ["Its reaction energy is that of a lower form of the product, to which no way was calculated."]}}]}}, "inhibitor_on_the_clean_surfaces": {"W(110)": {"doubts": ["Some of these results are doubtful; see the notes after them."], "whole_molecule": {"held_by": "1 bond between its C and the face's W and 3 bonds between its O and the face's W", "shortest_distances_Å": {"its C to the face's W": 2.2, "its O to the face's W": 2.11}, "its_most_stretched_bond": "C–O, by 21%", "bader_charge_of_the_bound_molecule_e": -1.06, "binding_energy_eV": {"r²SCAN+rVV10": -2.12, "rev-vdW-DF2": -1.82, "optB88-vdW": -1.83, "spread": "0.30 eV (14%)"}, "vibrations": "calculated", "desorption": {"log10_prefactor_per_second_at_250_C": 18.9, "log10_rate_constant_per_second": {"r²SCAN+rVV10": [-5.9, -1.2, 2.0], "rev-vdW-DF2": [-2.4, 1.7, 4.5], "optB88-vdW": [-2.5, 1.6, 4.4], "spread": [3.5, 2.9, 2.5]}}}, "fastest_reaction_by_r²SCAN+rVV10_at_250_C": {"equation": "AcOH → OAc* + H*, by O–H scission", "sort": "scission of its O–H bond", "lengths_at_its_top_Å": {"O–H, parting": 1.28}, "bader_charge_of_the_gas's_atoms_at_its_end_e": -1.18, "vibrations": "calculated and estimated", "log10_prefactor_per_second_at_250_C": 15.1}, "other_reactions": [{"equation": "AcOH → C₂H₃O₂* + H*, by C–H scission", "doubts": ["Some of these results are doubtful; see the notes after them."], "notes_on_the_results": {"doubts": ["Its reaction energy is that of a lower form of the product, to which no way was calculated."]}}], "notes_on_the_results": {"doubts": ["The bound molecule has a bond far longer than in the gas (C–O, by 21%), so it's only loosely called whole."]}}, "Si₃N₄": {"cell": "1.16 nm², 105 atoms before the gas, 1×1 k-points and 540 eV", "whole_molecule": {"held_by": "1 hydrogen bond between its H and the face's N and 2 hydrogen bonds between its O and the face's H", "shortest_distances_Å": {"its H to the face's N": 1.56, "its O to the face's H": 1.89}, "its_most_stretched_bond": "O–H, by 8%", "bader_charge_of_the_bound_molecule_e": -0.1, "binding_energy_eV": {"r²SCAN+rVV10": -1.02, "rev-vdW-DF2": -0.93, "optB88-vdW": -1.04, "HSE06-D3(BJ)": -1.05, "ωB97M-V": -0.95, "spread": "0.12 eV (12%)"}, "vibrations": "calculated", "desorption": {"log10_prefactor_per_second_at_250_C": 18.2, "log10_rate_constant_per_second": {"r²SCAN+rVV10": [6.9, 9.0, 10.5], "rev-vdW-DF2": [7.9, 9.9, 11.2], "optB88-vdW": [6.6, 8.9, 10.3], "HSE06-D3(BJ)": [6.5, 8.8, 10.3], "ωB97M-V": [7.8, 9.8, 11.1], "spread": [1.4, 1.1, 0.9]}}}, "fastest_reaction_by_r²SCAN+rVV10_at_250_C": {"equation": "NH₂* + AcOH → OAc* + NH₃", "doubts": ["Some of these results are doubtful; see the notes after them."], "sort": "condensation of its O–H with the face's N–H group", "lengths_at_its_top_Å": {"O–H, parting": 1.55, "H–N, forming": 1.07, "Si–O, forming": 2.17}, "reaction_energy_with_the_by_product_in_the_gas_eV": {"r²SCAN+rVV10": -0.68, "rev-vdW-DF2": -0.58, "optB88-vdW": -0.68, "HSE06-D3(BJ)": -0.63, "ωB97M-V": -0.69, "spread": "0.11 eV (16%)"}, "desorption_barrier_of_the_by_product_eV": {"r²SCAN+rVV10": 0.33, "rev-vdW-DF2": 0.28, "optB88-vdW": 0.34, "HSE06-D3(BJ)": 0.29, "ωB97M-V": 0.34, "spread": "0.06 eV (18%)"}, "vibrations": "calculated and estimated", "log10_prefactor_per_second_at_250_C": 13.3, "notes_on_the_results": {"doubts": ["Its top has no imaginary vibration among the atoms that were moved, so it's very flat, or needs more of the face to move."]}}, "other_reactions": [{"equation": "AcOH → OAc* + H*, by O–H scission, opening one of the face's Si–N bonds", "notes_on_the_results": {"doubts": ["At 250 °C its product mostly falls back."]}}]}}, "inhibitor_layers": {"W(110)": {"molecules_in_the_cell": 11, "molecules_per_nm2": 7.4, "height_Å": 4.7, "bonds_to_the_face": {"O–W": {"for_each_molecule": 1.9, "mean_Å": 2.08}}, "share_of_the_face_hidden_from_above": 0.98, "widest_opening_from_above_Å": 0.5, "widest_opening_with_one_missing_Å": 0.9, "energy_of_adding_the_first_eV": {"r²SCAN+rVV10": -2.27, "rev-vdW-DF2": -2.1, "optB88-vdW": -2.2, "spread": "0.17 eV (7%)"}, "loss_by_heat": {"equation": "C₂H₃O₂* → C₂H₃O* + O*", "doubts": ["An acid's layer on a metal may also decompose by C–H scission, which wasn't searched, and so may go far sooner than this.", "Some of these results are doubtful; see the notes after them."], "top_eV": {"r²SCAN+rVV10": 2.2, "rev-vdW-DF2": 2.13, "optB88-vdW": 2.17, "spread": "0.07 eV (3%)"}, "reaction_energy_eV": {"r²SCAN+rVV10": 2.0, "rev-vdW-DF2": 1.94, "optB88-vdW": 1.96, "spread": "0.06 eV (3%)"}, "vibrations": "calculated and estimated", "log10_rate_of_crossing_its_top_per_molecule_per_second": {"r²SCAN+rVV10": [-12.4, -7.5, -4.1], "rev-vdW-DF2": [-11.5, -6.8, -3.5], "optB88-vdW": [-12.0, -7.2, -3.9], "spread": [0.9, 0.7, 0.6]}, "notes_on_the_results": {"doubts": ["By r²SCAN+rVV10 at 250 °C its product mostly falls back, so its rate of crossing is an upper limit on its decomposing by this path.", "In C₂H₃O₂* → C₂H₃O* + O* nothing was followed to the gas. Its products lie where the path ended, which may be far above their lowest places. So the molecule may decompose nearly as fast as it crosses that top.", "The layer is crowded, in that its weakest molecule gains 1.5 eV less than a lone one in r²SCAN+rVV10. Any one molecule's loss can relieve that, so a fast loss may only thin the layer."]}}, "loss_by_H₂": {"equation": "C₂H₃O₂* + H₂ → AcOH + H*", "doubts": ["Some of these results are doubtful; see the notes after them."], "top_eV": {"r²SCAN+rVV10": 1.62, "rev-vdW-DF2": 1.67, "optB88-vdW": 1.7, "spread": "0.08 eV (5%)"}, "reaction_energy_with_the_by_product_in_the_gas_eV": {"r²SCAN+rVV10": 1.76, "rev-vdW-DF2": 1.6, "optB88-vdW": 1.8, "spread": "0.20 eV (11%)"}, "vibrations": "calculated", "log10_rate_per_molecule_per_second": {"r²SCAN+rVV10": [-16.1, -12.2, -9.5], "rev-vdW-DF2": [-16.7, -12.7, -10.0], "optB88-vdW": [-17.1, -13.0, -10.2], "spread": [1.0, 0.8, 0.7]}, "notes_on_the_results": {"doubts": ["The layer is crowded, in that its weakest molecule gains 1.5 eV less than a lone one in r²SCAN+rVV10. Any one molecule's loss can relieve that, so a fast loss may only thin the layer."]}}}, "Si₃N₄": {"form": "a layer of C₂H₃O₂ from AcOH, held by O–Si bonds, in place of some of the face's NH₂ (AcOH + NH₂* → C₂H₃O₂* + NH₃)", "molecules_in_the_cell": 5, "molecules_per_nm2": 4.3, "height_Å": 2.9, "bonds_to_the_face": {"O–Si": {"for_each_molecule": 1.0, "mean_Å": 1.67}}, "hydrogen_bonds": {"the face's N–H to its O": {"for_each_molecule": 0.6, "mean_Å": 2.16}}, "share_of_the_face_hidden_from_above": 0.73, "widest_opening_from_above_Å": 3.4, "widest_opening_with_one_missing_Å": 3.4, "face's_protons_left_in_the_cell": {"N–H": 5}, "energy_of_adding_the_first_eV": {"r²SCAN+rVV10": -0.74, "rev-vdW-DF2": -0.68, "optB88-vdW": -0.79, "HSE06-D3(BJ)": -0.7, "ωB97M-V": -0.77, "spread": "0.11 eV (15%)"}, "loss_by_heat": {"equation": "C₂H₃O₂* + H* → AcOH", "doubts": ["Some of these results are doubtful; see the notes after them."], "top_eV": {"r²SCAN+rVV10": 2.13, "rev-vdW-DF2": 2.08, "optB88-vdW": 2.16, "HSE06-D3(BJ)": 2.16, "ωB97M-V": 2.2, "spread": "0.12 eV (6%)"}, "note": "In r²SCAN+rVV10 its top is crossed far faster than this, and the rate is set by the escape of what leaves.", "reaction_energy_with_the_by_product_adsorbed_eV": {"r²SCAN+rVV10": 1.95, "rev-vdW-DF2": 1.85, "optB88-vdW": 1.94, "HSE06-D3(BJ)": 1.97, "ωB97M-V": 2.05, "spread": "0.20 eV (10%)"}, "reaction_energy_with_the_by_product_in_the_gas_eV": {"r²SCAN+rVV10": 4.13, "rev-vdW-DF2": 3.84, "optB88-vdW": 4.05, "HSE06-D3(BJ)": 4.16, "ωB97M-V": 4.24, "spread": "0.40 eV (10%)"}, "vibrations": "calculated", "log10_rate_per_molecule_per_second": {"r²SCAN+rVV10": [-30.1, -20.9, -14.6], "rev-vdW-DF2": [-26.7, -18.1, -12.3], "optB88-vdW": [-29.2, -20.1, -14.0], "HSE06-D3(BJ)": [-30.4, -21.1, -14.9], "ωB97M-V": [-31.4, -21.9, -15.5], "spread": [4.7, 3.8, 3.2]}, "notes_on_the_results": {"doubts": ["One of its bonds parts where no saddle was located, so its saddle is that of another stage.", "Its saddle is very loose, or another motion's.", "The layer is crowded, in that its weakest molecule gains 0.3 eV less than a lone one in r²SCAN+rVV10. Any one molecule's loss can relieve that, so a fast loss may only thin the layer."]}}, "loss_by_H₂": {"equation": "C₂H₃O₂* + H₂ → AcOH + H*", "doubts": ["Some of these results are doubtful; see the notes after them."], "top_eV": {"r²SCAN+rVV10": 1.9, "rev-vdW-DF2": 1.85, "optB88-vdW": 1.92, "HSE06-D3(BJ)": 1.91, "ωB97M-V": 2.11, "spread": "0.26 eV (14%)"}, "reaction_energy_with_the_by_product_in_the_gas_eV": {"r²SCAN+rVV10": 1.1, "rev-vdW-DF2": 0.97, "optB88-vdW": 1.14, "HSE06-D3(BJ)": 0.94}, "vibrations": "calculated", "log10_rate_per_molecule_per_second": {"r²SCAN+rVV10": [-20.7, -16.2, -13.2], "rev-vdW-DF2": [-20.1, -15.8, -12.8], "optB88-vdW": [-21.0, -16.5, -13.4], "HSE06-D3(BJ)": [-20.8, -16.4, -13.3], "ωB97M-V": [-23.3, -18.3, -15.0], "spread": [3.2, 2.5, 2.2]}, "notes_on_the_results": {"doubts": ["The layer is crowded, in that its weakest molecule gains 0.3 eV less than a lone one in r²SCAN+rVV10. Any one molecule's loss can relieve that, so a fast loss may only thin the layer."]}}}}, "precursor_on_a_full_layer": {"W(110)": {"cell": "1.48 nm², with 161 atoms in the slab and its layer, 2×2 k-points and a cutoff of 540 eV", "whole_molecule": {"held_by": "no bond or hydrogen bond, going by distances", "shortest_distances_Å": {"its O to an inhibitor's H": 2.58}, "height_of_its_Mo_above_the_undisturbed_layer's_highest_heavy_atom_Å": 4.4, "bader_charge_of_the_bound_molecule_e": -0.07, "binding_energy_eV": {"r²SCAN+rVV10": -0.39, "rev-vdW-DF2": -0.31, "optB88-vdW": -0.48, "spread": "0.17 eV (44%)"}, "vibrations": "estimated", "desorption": {"log10_rate_constant_per_second": {"r²SCAN+rVV10": ["at once", "at once", "at once"], "rev-vdW-DF2": ["at once", "at once", "at once"], "optB88-vdW": [12.1, 12.9, "at once"]}}}, "fastest_reaction_by_r²SCAN+rVV10_at_250_C": {"equation": "[C₂H₃O₂]* + Mo(CO)₆ → [C₂H₃O₂]Mo(CO)₅* + CO, where the inhibitor's group is in square brackets", "sort": "an attack at a lone pair of the inhibitor's O", "lengths_at_its_top_Å": {"Mo–C, parting": 2.99, "Mo–O, forming": 3.16}, "barrier_eV": {"r²SCAN+rVV10": 1.35, "rev-vdW-DF2": 1.41, "optB88-vdW": 1.32, "spread": "0.09 eV (7%)"}, "reaction_energy_with_the_by_product_in_the_gas_eV": {"r²SCAN+rVV10": 0.32, "rev-vdW-DF2": 0.46, "optB88-vdW": 0.25, "spread": "0.21 eV (66%)"}, "desorption_barrier_of_the_by_product_eV": {"r²SCAN+rVV10": 0.14, "rev-vdW-DF2": 0.13, "optB88-vdW": 0.19, "spread": "0.06 eV (43%)"}, "vibrations": "estimated", "log10_prefactor_per_second_at_250_C": 11.8}, "log10_rate_of_the_fastest_reaction_per_site_per_second": {"r²SCAN+rVV10": [-12.0, -9.9, -8.4], "rev-vdW-DF2": [-13.7, -11.2, -9.5], "optB88-vdW": [-10.6, -8.8, -7.4], "spread": [3.1, 2.4, 2.1]}}, "Si₃N₄": {"cell": "1.16 nm², with 125 atoms in the slab and its layer, 1×1 k-points and a cutoff of 540 eV", "whole_molecule": {"held_by": "hydrogen bonding of its O to the face's H", "shortest_distances_Å": {"its O to the face's H": 2.19}, "height_of_its_Mo_above_the_undisturbed_layer's_highest_heavy_atom_Å": 1.9, "bader_charge_of_the_bound_molecule_e": -0.02, "binding_energy_eV": {"r²SCAN+rVV10": -0.62, "rev-vdW-DF2": -0.51, "optB88-vdW": -0.78, "HSE06-D3(BJ)": -0.64, "ωB97M-V": -0.68, "spread": "0.27 eV (44%)"}, "vibrations": "estimated", "desorption": {"log10_prefactor_per_second_at_250_C": 16.4, "log10_rate_constant_per_second": {"r²SCAN+rVV10": [10.4, 11.6, 12.3], "rev-vdW-DF2": [11.7, 12.6, "at once"], "optB88-vdW": [8.5, 10.0, 11.0], "HSE06-D3(BJ)": [10.1, 11.3, 12.1], "ωB97M-V": [9.7, 11.0, 11.8], "spread": [3.2, 2.6, null]}}}, "fastest_reaction_by_r²SCAN+rVV10_at_250_C": {"equation": "[C₂H₃O₂]* + Mo(CO)₆ → [C₂H₃O₂]Mo(CO)₅* + CO, where the inhibitor's group is in square brackets", "sort": "an attack at a lone pair of the inhibitor's O", "lengths_at_its_top_Å": {"Mo–C, parting": 2.8, "Mo–O, forming": 2.65}, "barrier_eV": {"r²SCAN+rVV10": 1.3, "rev-vdW-DF2": 1.39, "optB88-vdW": 1.32, "HSE06-D3(BJ)": 1.41, "ωB97M-V": 1.34, "spread": "0.11 eV (8%)"}, "reaction_energy_with_the_by_product_in_the_gas_eV": {"r²SCAN+rVV10": 0.15, "rev-vdW-DF2": 0.35, "optB88-vdW": 0.05, "HSE06-D3(BJ)": 0.2, "ωB97M-V": 0.01, "spread": "0.34 eV (227%)"}, "desorption_barrier_of_the_by_product_eV": "The products lie under 0.1 eV higher apart than where the path ended, which may be a strained state.", "vibrations": "calculated and estimated", "log10_prefactor_per_second_at_250_C": 12.1}, "log10_rate_of_the_fastest_reaction_per_site_per_second": {"r²SCAN+rVV10": [-9.3, -7.6, -6.4], "rev-vdW-DF2": [-11.7, -9.6, -8.1], "optB88-vdW": [-7.7, -6.3, -5.3], "HSE06-D3(BJ)": [-10.4, -8.5, -7.2], "ωB97M-V": [-9.1, -7.4, -6.3], "spread": [4.0, 3.3, 2.8]}, "other_reactions": [{"equation": "Mo(CO)₆ → Mo(CO)₅* + CO", "r²SCAN+rVV10": {"reaction_energy_with_the_by_product_in_the_gas_eV": 0.84}}, {"equation": "Mo(CO)₆ → MoC₆O₆(NH₂)*, with what it took from the face in brackets", "r²SCAN+rVV10": {"reaction_energy_eV": -0.62}}]}}, "precursor_on_a_layer_with_one_molecule_missing": {"W(110)": {"cell": "1.48 nm², with 154 atoms in the slab and its layer, 2×2 k-points and a cutoff of 540 eV", "not_searched": ["The products of scission of its Mo–CO bond didn't keep their bonds as DFT relaxed them."], "whole_molecule": {"held_by": "no bond or hydrogen bond, going by distances", "shortest_distances_Å": {"its O to an inhibitor's H": 2.63}, "height_of_its_Mo_above_the_undisturbed_layer's_highest_heavy_atom_Å": 4.4, "bader_charge_of_the_bound_molecule_e": -0.13, "binding_energy_eV": {"r²SCAN+rVV10": -0.37, "rev-vdW-DF2": -0.31, "optB88-vdW": -0.46, "spread": "0.15 eV (41%)"}, "vibrations": "estimated", "desorption": {"log10_rate_constant_per_second": {"r²SCAN+rVV10": ["at once", "at once", "at once"], "rev-vdW-DF2": ["at once", "at once", "at once"], "optB88-vdW": [12.2, "at once", "at once"]}}}, "fastest_reaction_by_r²SCAN+rVV10_at_250_C": {"equation": "[C₂H₃O₂]* + Mo(CO)₆ → [C₂H₃O₂]Mo(CO)₅* + CO, where the inhibitor's group is in square brackets", "sort": "an attack at a lone pair of the inhibitor's O", "lengths_at_its_top_Å": {"Mo–C, parting": 2.8, "Mo–O, forming": 2.71}, "barrier_eV": {"r²SCAN+rVV10": 2.05, "rev-vdW-DF2": 2.1, "optB88-vdW": 2.0, "spread": "0.10 eV (5%)"}, "top_eV": {"r²SCAN+rVV10": 1.69, "rev-vdW-DF2": 1.79, "optB88-vdW": 1.54, "spread": "0.25 eV (15%)"}, "reaction_energy_with_the_by_product_in_the_gas_eV": {"r²SCAN+rVV10": 0.91, "rev-vdW-DF2": 1.01, "optB88-vdW": 0.79, "spread": "0.22 eV (24%)"}, "desorption_barrier_of_the_by_product_eV": {"r²SCAN+rVV10": 0.14, "rev-vdW-DF2": 0.13, "optB88-vdW": 0.18, "spread": "0.05 eV (36%)"}, "vibrations": "estimated", "log10_prefactor_per_second_at_250_C": 11.6, "notes_on_the_results": {"doubts": ["The precursor reacts much more slowly here than on the full layer. That layer's easiest path was tried here too, less the missing molecule, and did worse than there. A real gap has full layer around it, so this doesn't show that it blocks better."]}}, "log10_rate_of_the_fastest_reaction_per_site_per_second": {"r²SCAN+rVV10": [-20.9, -17.1, -14.5], "rev-vdW-DF2": [-22.2, -18.1, -15.3], "optB88-vdW": [-19.1, -15.7, -13.3], "spread": [3.1, 2.4, 2.0]}}, "Si₃N₄": {"cell": "1.16 nm², with 121 atoms in the slab and its layer, 1×1 k-points and a cutoff of 540 eV", "whole_molecule": {"held_by": "no bond or hydrogen bond, going by distances", "shortest_distances_Å": {"its O to the face's H": 2.58}, "height_of_its_Mo_above_the_undisturbed_layer's_highest_heavy_atom_Å": 1.0, "bader_charge_of_the_bound_molecule_e": -0.03, "binding_energy_eV": {"r²SCAN+rVV10": -0.63, "rev-vdW-DF2": -0.46, "optB88-vdW": -0.77, "HSE06-D3(BJ)": -0.65, "ωB97M-V": -0.67, "spread": "0.31 eV (49%)"}, "vibrations": "estimated", "desorption": {"log10_prefactor_per_second_at_250_C": 16.4, "log10_rate_constant_per_second": {"r²SCAN+rVV10": [10.3, 11.5, 12.2], "rev-vdW-DF2": [12.3, "at once", "at once"], "optB88-vdW": [8.6, 10.1, 11.1], "HSE06-D3(BJ)": [10.0, 11.2, 12.1], "ωB97M-V": [9.7, 11.0, 11.9], "spread": [3.7, null, null]}}}, "fastest_reaction_by_r²SCAN+rVV10_at_250_C": {"equation": "[C₂H₃O₂]* + Mo(CO)₆ → [C₂H₃O₂]Mo(CO)₅* + CO, where the inhibitor's group is in square brackets", "sort": "an attack at a lone pair of the inhibitor's O", "lengths_at_its_top_Å": {"Mo–C, parting": 2.77, "Mo–O, forming": 2.67}, "barrier_eV": {"r²SCAN+rVV10": 1.2, "rev-vdW-DF2": 1.18, "optB88-vdW": 1.17, "HSE06-D3(BJ)": 1.28, "ωB97M-V": 1.23, "spread": "0.11 eV (9%)"}, "top_eV": {"r²SCAN+rVV10": 0.57, "rev-vdW-DF2": 0.72, "optB88-vdW": 0.41, "HSE06-D3(BJ)": 0.63, "ωB97M-V": 0.56, "spread": "0.31 eV (54%)"}, "reaction_energy_with_the_by_product_in_the_gas_eV": {"r²SCAN+rVV10": 0.2, "rev-vdW-DF2": 0.34, "optB88-vdW": 0.07, "HSE06-D3(BJ)": 0.21, "ωB97M-V": 0.08, "spread": "0.27 eV (135%)"}, "desorption_barrier_of_the_by_product_eV": {"r²SCAN+rVV10": 0.17, "rev-vdW-DF2": 0.16, "optB88-vdW": 0.22, "HSE06-D3(BJ)": 0.19, "ωB97M-V": 0.17, "spread": "0.06 eV (35%)"}, "vibrations": "calculated and estimated", "log10_prefactor_per_second_at_250_C": 12.8}, "log10_rate_of_the_fastest_reaction_per_site_per_second": {"r²SCAN+rVV10": [-7.3, -5.8, -4.8], "rev-vdW-DF2": [-9.1, -7.3, -6.1], "optB88-vdW": [-5.3, -4.3, -3.5], "HSE06-D3(BJ)": [-8.0, -6.4, -5.3], "ωB97M-V": [-6.7, -5.6, -4.7], "spread": [3.8, 3.0, 2.6]}, "other_reactions": [{"equation": "Mo(CO)₆ → Mo(CO)₅* + CO", "r²SCAN+rVV10": {"reaction_energy_with_the_by_product_in_the_gas_eV": 0.36}}, {"equation": "Mo(CO)₆ → MoC₆O₆(NH₂)*, with what it took from the face in brackets", "r²SCAN+rVV10": {"top_eV": 0.94, "reaction_energy_eV": -0.73}}]}}, "comparison": {"about": "These are calculated steps on ideal slabs, and no forecast of whether or where a film grows, even where the methods agree. A rule that we built on such steps called 22 of 50 published cases of selective deposition rightly (44%), where always saying “no selectivity” gets 25. What follows comes from the same states as the rates above. The precursor's uptake is how often an empty site gains it for at least a second. Where the bound molecule stays that long, every collision is assumed to count, less any that a calculated saddle before that state turns back. Otherwise it's the collisions times the chance of its likeliest reaction that leaves its central atom there. It has a range where a product can fall back or carry that atom off, or where the whole molecule, if it ignored its neighbours, would fill most sites but leaves within a second, as the further step that uses that state up takes a second or no time. Where r²SCAN+rVV10 has a by-product leave within that second, its calculated exit is the further step, and gives no range. By our own criterion the inhibitor stays where a lone molecule takes the layer's form within 100 s at 100 Pa, and then can't return to the gas within a second. A form that loses an H to a metal, or an acidic one to a bare metallic nitride's N or a metal's adsorbed O (whose hop to the metal is assumed), stays instead unless it's over 0.2 eV uphill in free energy, with that H adsorbed or gone as H₂ at 0.1 Pa, and always where we lack the H's energy. The layer is then taken to be complete, unless heat removes one of its molecules, or takes one over the top of a scission on a metal (other than a β hydrogen's), within a second, which may only thin it, and the precursor then has no rate. Nor has it where a form that wouldn't last crosses such a top, or loses one of two fragments other than H, sooner than it returns to the gas. Otherwise, where no form stays the surface is taken to be clean, though a few molecules may still break there, and where only another form does, whose layer wasn't calculated, the precursor has no rate. A layer is full by our own cut-off on what a further molecule gains, and a missing molecule's site is as it was before the inhibitor came. Further bonds, cross-links and reactions of a molecule's leftover ligands are left out, and only a few sorts of loss were searched. A form that has given off a by-product is assumed not to return, though on a hydroxylated oxide it might, by taking a neighbouring OH's proton.", "the_inhibitor's_fate": {"W(110)": {"note": "These leave out a possible way of decomposing, which wasn't searched.", "r²SCAN+rVV10": ["stays", "stays", "stays"], "rev-vdW-DF2": ["stays", "stays", "stays but may not fill its layer"], "optB88-vdW": ["stays", "stays", "stays"]}, "Si₃N₄": {"r²SCAN+rVV10": ["stays", "stays", "stays"], "rev-vdW-DF2": ["stays", "stays", "stays"], "optB88-vdW": ["stays", "stays", "stays"], "HSE06-D3(BJ)": ["stays", "stays", "stays"], "ωB97M-V": ["stays", "stays", "stays"]}}, "log10_of_the_precursor's_uptake_on_W(110)_over_that_on_Si₃N₄": {"without the inhibitor": {"r²SCAN+rVV10": [11.8, 10.3, 9.3], "rev-vdW-DF2": [13.2, 11.5, 10.3], "optB88-vdW": [10.4, 9.2, 8.4], "spread": [2.8, 2.3, 1.9]}}, "at_250_C": {"the inhibitor": "By r²SCAN+rVV10, on W(110) the inhibitor stays, and on Si₃N₄ it stays. On W(110) the layer may decompose far sooner than calculated, by a scission that wasn't searched.", "without the inhibitor": "By r²SCAN+rVV10, on W(110) the precursor binds by 5.5 eV and stays, and is assumed to be taken up at every collision, which is an upper limit, as any barrier on its way in is left out. On W(110) its bound state already has a bond far longer than in the gas, and so is partly reacted. On Si₃N₄ the precursor is taken up by reacting (Mo(CO)₆ → Mo(CO)₅* + CO), at about 10^-6 s⁻¹. Its calculated uptake is at least tenfold faster on W(110) by all 3 methods."}}}